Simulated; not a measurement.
{"material": "K(110) on TiN(110) (rock salt structure)", "family": "metal films on conducting carbides and nitrides", "design": {"metal": "K(110)", "substrate": "TiN(110)"}, "interface": "K(110) on TiN(110) (rock salt structure)", "metal_structure": "bcc", "model": "A clean film on a clean face, at 0 K. It is strained to a common cell with at least six of its atoms to a layer, and never to a smaller one or a multiple of that, even where the two lattices match, so it usually meets the face at many different sites. The work of adhesion is the work to part them, or twice the metal's surface energy if that is less. The contact angle follows from it by the Young–Dupré equation.", "method": "r²SCAN+rVV10 with PAW at 450 eV, in the DFT code. The learned potential PET-MAD searched for the face's reconstruction and the film's placing, and DFT relaxed the lowest that it found, with the ceramic's lower half held and the film's outer layers rigid. There is no dipole correction. Each material's crystal and surface energy, and an insulator's band edges, were calculated once beforehand, and aren't among this design's timed runs.", "check_against_measurements": {"summary": "The work of adhesion was compared with published wetting, mostly read at second hand (Samsonov 1980, Xiao 1996, Nicholas 1998, Frage 2002, and others). Nearly all is of liquid drops, whose works were divided by 0.78, the median ratio of the liquids' measured tensions to the calculated surface energies. Only six pairs on these crystals were scored, too few for a verdict. Changes between Ag, Cu, Co and Ni on TiN were 0.89 J/m² off, against 1.68 for predicting none. The one change of substrate was 2.7 J/m² off, against a single doubtful angle for Co on ZrN, so the least change is supported only for a change of metal. On TiN and TiC, Ag, Cu, Co and Sn came out 0.5 to 1.2 J/m² too high. Pairs that reacted in the laboratory or were disputed were left out, though some are allowed here, such as Co on TiC. The angle was not scored, and the height is unchecked. Those six are all on the rock salt structure. Two that were found later, Cu on Mo₂C and Ag on Ti₂SnC, were missed by 0.1 and 0.2 J/m². The second was calculated to wet fully, so its value is just twice silver's surface energy. The other structures are unchecked, as are films of Sb, Bi and compounds.", "properties": {"work of adhesion": {"bar": "missed, with an error in a change of 1.30 J/m² where at most 0.45 was allowed, on 4 independent changes where 8 were needed", "least_change_taken_as_resolved": "1.5 J/m²"}}}, "caution": "Some of these results are doubtful; see the notes after them.", "work_of_adhesion_J_per_m2": 0.26, "work_to_part_J_per_m2": 1.02, "work_to_part_before_sides_relax_J_per_m2": 1.08, "work_to_part_by_PET_MAD_J_per_m2": 0.71, "contact_angle_degrees": 0, "metal_surface_energy_J_per_m2": 0.13, "ceramic_surface_energy_mean_of_both_faces_J_per_m2": 3.23, "first_layer_above_highest_ceramic_atom_angstrom": 2.45, "first_layer_to_nearest_ceramic_atom": {"K–Ti": {"least_angstrom": 3.49, "mean_angstrom": 3.5}, "K–N": {"least_angstrom": 2.71, "mean_angstrom": 2.71}}, "area_angstrom2": 113.6, "film_principal_strains": [-0.0239, -0.0239], "angle_as_laid_between_film_shortest_in_plane_bond_and_face_shortest_repeat_degrees": 38.9, "k_mesh": [3, 2, 1], "structure_relaxed_by_PET_MAD": {"cell_angstrom": [[2.988, 8.45, 0.0], [-11.951, 4.225, 0.0], [0.0, 0.0, 32.574]], "elements": ["Ti", "Ti", "Ti", "Ti", "Ti", "Ti", "Ti", "Ti", "Ti", "N", "N", "N", "N", "N", "N", "N", "N", "N", "Ti", "Ti", "Ti", "Ti", "Ti", "Ti", "Ti", "Ti", "Ti", "N", "N", "N", "N", "N", "N", "N", "N", "N", "Ti", "Ti", "Ti", "Ti", "Ti", "Ti", "Ti", "Ti", "Ti", "N", "N", "N", "N", "N", "N", "N", "N", "N", "Ti", "Ti", "Ti", "Ti", "Ti", "Ti", "Ti", "Ti", "Ti", "N", "N", "N", "N", "N", "N", "N", "N", "N", "Ti", "Ti", "Ti", "Ti", "Ti", "Ti", "Ti", "Ti", "Ti", "N", "N", "N", "N", "N", "N", "N", "N", "N", "Ti", "Ti", "Ti", "Ti", "Ti", "Ti", "Ti", "Ti", "Ti", "N", "N", "N", "N", "N", "N", "N", "N", "N", "K", "K", "K", "K", "K", "K", "K", "K", "K", "K", "K", "K", "K", "K", "K", "K", "K", "K", "K", "K", "K", "K", "K", "K"], "positions_angstrom": [[-7.469, 6.337, 5.639], [-7.469, 10.562, 5.639], [-4.482, 6.337, 5.639], [-4.482, 10.562, 5.639], [-1.494, 6.337, 5.639], [-4.482, 2.112, 5.639], [-10.457, 6.337, 5.639], [1.494, 6.337, 5.639], [-1.494, 2.112, 5.639], [-7.469, 4.226, 5.5], [-7.469, 8.451, 5.5], [-4.482, 4.226, 5.5], [-4.482, 8.451, 5.5], [-1.494, 4.226, 5.5], [-1.494, 8.451, 5.5], [-10.457, 4.226, 5.5], [1.494, 4.226, 5.5], [1.494, 8.451, 5.5], [-8.964, 4.225, 6.86], [-8.964, 8.45, 6.86], [-5.976, 4.225, 6.86], [-5.976, 8.45, 6.86], [-2.988, 4.225, 6.86], [-2.988, 8.45, 6.86], [2.987, 8.45, 6.86], [-0.001, 4.225, 6.86], [-0.001, 8.45, 6.86], [-8.963, 6.338, 6.949], [-8.963, 10.563, 6.949], [-5.975, 6.338, 6.949], [-5.975, 10.563, 6.949], [-2.988, 6.338, 6.949], [-2.988, 10.563, 6.949], [-0.0, 2.112, 6.949], [-0.0, 6.338, 6.949], [-2.988, 2.112, 6.949], [-7.469, 6.338, 8.447], [-7.469, 10.563, 8.447], [-4.482, 6.338, 8.447], [-4.482, 10.563, 8.447], [-1.494, 6.338, 8.447], [-4.482, 2.113, 8.447], [-10.457, 6.338, 8.447], [1.494, 6.338, 8.447], [-1.494, 2.113, 8.447], [-7.469, 4.225, 8.447], [-7.469, 8.45, 8.447], [-4.482, 4.225, 8.447], [-4.482, 8.45, 8.447], [-1.494, 4.225, 8.447], [-1.494, 8.45, 8.447], [-10.457, 4.225, 8.447], [1.494, 4.225, 8.447], [1.494, 8.45, 8.447], [-8.965, 4.225, 9.95], [-8.964, 8.455, 9.964], [-5.976, 4.229, 9.966], [-5.977, 8.447, 9.966], [-2.992, 4.224, 9.966], [-2.99, 8.451, 9.952], [-0.004, -0.003, 9.964], [-0.004, 4.227, 9.949], [-0.002, 8.455, 9.964], [-8.961, 6.34, 9.946], [-8.963, 10.564, 9.95], [-5.975, 6.338, 9.95], [-5.976, 10.561, 9.947], [-2.989, 6.337, 9.947], [-5.974, 2.115, 9.948], [-0.002, 2.112, 9.945], [0.001, 6.341, 9.946], [-2.988, 2.114, 9.95], [-7.47, 6.34, 11.529], [-7.476, 10.559, 11.531], [-4.488, 6.336, 11.532], [-4.485, 10.562, 11.533], [-1.498, 6.338, 11.532], [-4.482, 2.118, 11.532], [-10.46, 6.338, 11.528], [1.494, 6.342, 11.529], [-1.501, 2.113, 11.53], [-7.469, 4.224, 11.45], [-7.471, 8.448, 11.463], [-4.483, 4.224, 11.466], [-4.483, 8.446, 11.453], [-1.497, 4.223, 11.451], [-1.496, 8.452, 11.45], [-10.458, 4.221, 11.447], [-10.457, 8.451, 11.446], [1.492, 8.45, 11.462], [-8.965, 4.224, 12.768], [-8.964, 8.454, 12.808], [-5.974, 4.232, 12.813], [-5.982, 8.438, 12.81], [-2.993, 4.223, 12.814], [-2.988, 8.451, 12.774], [-8.967, 12.671, 12.806], [0.001, 4.229, 12.768], [0.002, 8.46, 12.807], [-8.97, 6.336, 12.921], [-8.967, 10.561, 12.979], [-5.98, 6.337, 12.977], [-5.975, 10.562, 12.922], [-2.987, 6.338, 12.929], [-5.98, 2.112, 12.929], [0.003, 2.11, 12.916], [-0.005, 6.337, 12.92], [-2.988, 2.111, 12.977], [-10.831, 10.499, 15.377], [-10.047, 14.858, 15.371], [-13.885, 14.711, 15.452], [-15.98, 10.631, 15.457], [-16.879, 18.924, 15.412], [-19.027, 14.834, 15.387], [-8.142, 12.856, 19.362], [-9.533, 8.548, 19.477], [-11.519, 15.909, 19.584], [-13.003, 11.646, 19.381], [-15.224, 18.054, 19.607], [-16.749, 13.894, 19.417], [-10.615, 11.978, 23.326], [-9.121, 16.203, 23.326], [-14.101, 14.794, 23.326], [-15.594, 10.569, 23.326], [-17.586, 17.611, 23.326], [-19.08, 13.386, 23.326], [-8.125, 12.682, 27.074], [-9.619, 8.457, 27.074], [-11.611, 15.498, 27.074], [-13.105, 11.273, 27.074], [-15.096, 18.315, 27.074], [-16.59, 14.09, 27.074]]}, "structure_relaxed_by_DFT": {"cell_angstrom": [[2.988, 8.45, 0.0], [-11.951, 4.225, 0.0], [0.0, 0.0, 32.574]], "elements": ["Ti", "Ti", "Ti", "Ti", "Ti", "Ti", "Ti", "Ti", "Ti", "N", "N", "N", "N", "N", "N", "N", "N", "N", "Ti", "Ti", "Ti", "Ti", "Ti", "Ti", "Ti", "Ti", "Ti", "N", "N", "N", "N", "N", "N", "N", "N", "N", "Ti", "Ti", "Ti", "Ti", "Ti", "Ti", "Ti", "Ti", "Ti", "N", "N", "N", "N", "N", "N", "N", "N", "N", "Ti", "Ti", "Ti", "Ti", "Ti", "Ti", "Ti", "Ti", "Ti", "N", "N", "N", "N", "N", "N", "N", "N", "N", "Ti", "Ti", "Ti", "Ti", "Ti", "Ti", "Ti", "Ti", "Ti", "N", "N", "N", "N", "N", "N", "N", "N", "N", "Ti", "Ti", "Ti", "Ti", "Ti", "Ti", "Ti", "Ti", "Ti", "N", "N", "N", "N", "N", "N", "N", "N", "N", "K", "K", "K", "K", "K", "K", "K", "K", "K", "K", "K", "K", "K", "K", "K", "K", "K", "K", "K", "K", "K", "K", "K", "K"], "positions_angstrom": [[-7.469, 6.337, 5.639], [-7.469, 10.562, 5.639], [-4.482, 6.337, 5.639], [-4.482, 10.562, 5.639], [-1.494, 6.337, 5.639], [-4.482, 2.112, 5.639], [-10.457, 6.337, 5.639], [1.494, 6.337, 5.639], [-1.494, 2.112, 5.639], [-7.469, 4.226, 5.5], [-7.469, 8.451, 5.5], [-4.482, 4.226, 5.5], [-4.482, 8.451, 5.5], [-1.494, 4.226, 5.5], [-1.494, 8.451, 5.5], [-10.457, 4.226, 5.5], [1.494, 4.226, 5.5], [1.494, 8.451, 5.5], [-8.964, 4.225, 6.86], [-8.964, 8.45, 6.86], [-5.976, 4.225, 6.86], [-5.976, 8.45, 6.86], [-2.988, 4.225, 6.86], [-2.988, 8.45, 6.86], [2.987, 8.45, 6.86], [-0.001, 4.225, 6.86], [-0.001, 8.45, 6.86], [-8.963, 6.338, 6.949], [-8.963, 10.563, 6.949], [-5.975, 6.338, 6.949], [-5.975, 10.563, 6.949], [-2.988, 6.338, 6.949], [-2.988, 10.563, 6.949], [-0.0, 2.112, 6.949], [-0.0, 6.338, 6.949], [-2.988, 2.112, 6.949], [-7.469, 6.338, 8.447], [-7.469, 10.563, 8.447], [-4.482, 6.338, 8.447], [-4.482, 10.563, 8.447], [-1.494, 6.338, 8.447], [-4.482, 2.113, 8.447], [-10.457, 6.338, 8.447], [1.494, 6.338, 8.447], [-1.494, 2.113, 8.447], [-7.469, 4.225, 8.447], [-7.469, 8.45, 8.447], [-4.482, 4.225, 8.447], [-4.482, 8.45, 8.447], [-1.494, 4.225, 8.447], [-1.494, 8.45, 8.447], [-10.457, 4.225, 8.447], [1.494, 4.225, 8.447], [1.494, 8.45, 8.447], [-8.963, 4.224, 9.974], [-8.964, 8.446, 9.974], [-5.976, 4.221, 9.975], [-5.976, 8.452, 9.975], [-2.988, 4.227, 9.974], [-2.988, 8.449, 9.974], [-0.0, 0.003, 9.975], [0.0, 4.224, 9.974], [-0.0, 8.446, 9.976], [-8.962, 6.336, 9.947], [-8.964, 10.562, 9.95], [-5.976, 6.337, 9.95], [-5.978, 10.562, 9.948], [-2.991, 6.337, 9.948], [-5.974, 2.111, 9.948], [-0.003, 2.112, 9.948], [0.001, 6.337, 9.948], [-2.989, 2.112, 9.95], [-7.47, 6.338, 11.534], [-7.474, 10.559, 11.536], [-4.486, 6.335, 11.535], [-4.485, 10.561, 11.534], [-1.496, 6.338, 11.534], [-4.483, 2.113, 11.535], [-10.46, 6.336, 11.532], [1.493, 6.339, 11.536], [-1.499, 2.109, 11.535], [-7.467, 4.224, 11.459], [-7.47, 8.449, 11.469], [-4.484, 4.224, 11.47], [-4.488, 8.449, 11.459], [-1.5, 4.224, 11.458], [-1.49, 8.449, 11.46], [-10.464, 4.224, 11.459], [-10.454, 8.449, 11.459], [1.492, 8.449, 11.469], [-8.967, 4.223, 12.779], [-8.966, 8.453, 12.798], [-5.981, 4.23, 12.797], [-5.975, 8.441, 12.802], [-2.988, 4.218, 12.797], [-2.99, 8.449, 12.779], [-8.964, 12.67, 12.802], [-0.002, 4.225, 12.778], [-0.004, 8.457, 12.802], [-8.966, 6.332, 12.894], [-8.965, 10.561, 12.942], [-5.978, 6.336, 12.941], [-5.978, 10.567, 12.896], [-2.99, 6.34, 12.894], [-5.978, 2.107, 12.895], [-0.002, 2.117, 12.896], [-0.002, 6.33, 12.896], [-2.99, 2.112, 12.942], [-10.872, 10.526, 15.382], [-10.011, 14.833, 15.394], [-13.899, 14.757, 15.405], [-15.968, 10.599, 15.41], [-16.893, 18.964, 15.4], [-18.991, 14.814, 15.387], [-8.144, 12.811, 19.381], [-9.614, 8.536, 19.44], [-11.504, 15.883, 19.537], [-12.99, 11.632, 19.328], [-15.225, 18.101, 19.556], [-16.735, 13.899, 19.361], [-10.613, 11.981, 23.3], [-9.119, 16.206, 23.3], [-14.099, 14.798, 23.3], [-15.592, 10.572, 23.3], [-17.584, 17.614, 23.3], [-19.078, 13.389, 23.3], [-8.123, 12.685, 27.049], [-9.617, 8.46, 27.049], [-11.609, 15.502, 27.049], [-13.103, 11.277, 27.049], [-15.094, 18.318, 27.049], [-16.588, 14.093, 27.049]]}, "work_of_adhesion_is_capped": "The calculated work to part is larger than the metal's own work of cohesion, so the work of adhesion is the latter. The work to part is the interface's, and a margin of under about 0.1 J/m² doesn't settle which would break first.", "notes_on_the_results": {"warnings": ["The first layer's atoms have moved sideways against one another by 1.2 Å in rms, so that layer has turned or rearranged under the rest of the film, and the results are for that structure. In PET-MAD this placing takes 0.71 J/m² to part, against a median of 0.71 for all 16."]}, "run_times": ["search of a film's placings with PET-MAD (132 atoms): 64 s on 16 vCPUs (Intel Xeon).", "r²SCAN+rVV10 relaxation of a slab, 5 runs (24 to 132 atoms): 16 to 249 s each on 16 vCPUs (AMD EPYC, Intel Xeon)."]}